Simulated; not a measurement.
{"formula": "WO3", "space_group": "Pbcm", "property": "vacancy", "of": {"defect": "W vacancy", "charge": 0}, "method": {"name": "r²SCAN supercell, relaxed in a fixed cell", "program": "dft", "known_error": "In 25 pure metals the vacancy's energy was 0.3 eV from the measured one on average and up to 1.1 eV off, and five vacancies other than O's in compounds with a gap were 0.2 to 1.1 eV too low; no alloy or metallic compound was checked, and of magnetic compounds only two oxides, whose O vacancies were 0.3 and 0.9 eV too high."}, "notes": ["Only the neutral defect was calculated, though in a crystal with a gap a charged one may cost less.", "The values leave out spin–orbit coupling.", "The remaining notes are on the crystal's structure and ground state.", "A real form can lie above another if it is made at high pressure or temperature. DFT can also misrank two forms, as r²SCAN puts rutile above anatase, and hcp Co above bcc.", "The gap in r²SCAN is typically 20 to 30% too narrow, by our tests."], "caution": "The crystal's structure or ground state is in some doubt; see the notes after the results.", "structure": {"cell": {"a": 3.874, "b": 7.728, "c": 7.461}, "sites": [["W", "4d", 0.0495, 0.2182, 0.25], ["O", "4c", 0.9957, 0.25, 0], ["O", "4d", 0.005, 0.9905, 0.25], ["O", "4d", 0.4958, 0.7374, 0.25]], "relaxed_in": "r²SCAN", "starting_structure": "a calculated one from the Materials Project"}, "values": {"formation_energy_with_its_atom_put_in_its_element_eV": null, "element_as": null, "change_of_net_moment_muB": null}, "ground_state": {"method": "r²SCAN", "program": "dft", "energy_above_hull_meV_per_atom": 7, "magnetic_order": "none"}, "notes_on_the_results": {"notes": ["Its energy isn't settled. Of the 27 atoms over 5.0 Å away, it moves 1 by more than the 0.5 Å that is allowed. The largest such move is W's 0.54 Å, so the supercell may be too small for it, or the crystal unstable. In a supercell of 64 atoms that repeats every 10.7 Å, the calculation gave 13.86 eV for the vacancy, against bcc W (space group Im-3m). The vacancy is set against the supercell relaxed without it, which lies 0.07 eV under the undistorted crystal. A lone vacancy's energy in this crystal may be very different, so nothing here counts as a value. A learned potential (PET-OMat) finds the crystal itself ready to distort, as DFT does, so DFT started from the undistorted crystal. There was no general search for other minima, and one may be lower. Six further starting structures for DFT had a new bond or two between the vacancy's anions. One of those gave the lowest form. Its lead over the other forms may include the crystal's own gain.", "The remaining notes are on the crystal's structure and ground state.", "The crystal's relaxation began in space group P2_1/c with 16 atoms in the primitive cell, and ended within 0.03 Å of the higher symmetry of space group Pbcm.", "The crystal lies 7 meV per atom above another structure of this formula, a measured one (COD 2106293) in space group P-1."]}, "run_times": {"this_property": ["The learned potential PET-OMat, relaxations of a supercell with a vacancy (63 atoms, 1 defect position): 78 s on 16 vCPUs (Intel Xeon).", "r²SCAN relaxation in a fixed cell, 9 runs (8 k-points): from 45 s (64 atoms, 8 steps) to 3.5 min (63 atoms, 54 steps) on 16 vCPUs (AMD EPYC), summing to 18 min.", "r²SCAN single point, 18 runs: from 24 s to 49 s (both of those: 63 atoms, 8 k-points, spin-polarised) on 16 vCPUs (AMD EPYC), summing to 11 min.", "r²SCAN single point, 2 runs (16 atoms): 7 s (32 k-points) and 12 s (64 k-points) on 4 vCPUs (AMD EPYC).", "Together these used 8.0 vCPU-hours.", "Its runs, timed or not, include those on the perfect crystal, but not any shared ones behind its element's energy."]}}